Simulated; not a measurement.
{"formula": "ZrRhAu2", "space_group": "P4/nmm", "property": "relaxed structure and formation energy", "method": {"name": "r²SCAN", "program": "our DFT code", "known_error": "On alloys and other crystals with few anions or none in our tests, it missed measured formation enthalpies by 0.05 eV per atom and volumes by 1.5% on average. Its competing phases and elements may have used any of our builds. Put on one zero, their energies agreed within 0.13 meV per atom in nine of ten, but about one magnetic run in fifty ended in another state."}, "notes": ["A learned potential took the relaxation's first steps, and DFT finished it. No distortion of lower symmetry was looked for, except any that an order of spins or orbitals brings, so the crystal may be unstable against one.", "The values with spin–orbit coupling rest on a further run, with no atom moved. All the others leave it out. In our tests on six compounds, our DFT code and VASP differed by 0.01 eV per atom on average in the coupling's effect on the formation energy.", "The hull is built from a list of measured and predicted phases of these elements, in the same method. Most of those were relaxed by a learned potential and then loosely by DFT, which in a few left the potential's cell as it was.", "In our tests the cohesive energies of 22 transition metals missed by 0.4 eV per atom on average, and a compound carries its elements' errors in proportion.", "The states at the Fermi level are averaged over about 0.1 eV.", "A label such as Au1 counts that element's sites, in the structure's order.", "The formation energy is relative to ω-Zr (lower in r²SCAN than its usual form), fcc Rh and fcc Au.", "Our list of phases has no other structure of this formula, so none was compared."], "structure": {"origin_choice": 2, "cell": {"a": 4.173, "c": 7.941}, "sites": [["Zr", "2c", 0.25, 0.25, 0.2224], ["Rh", "2a", 0.75, 0.25, 0], ["Au", "2b", 0.75, 0.25, 0.5], ["Au", "2c", 0.25, 0.25, 0.7586]], "relaxed_in": "r²SCAN", "before_relaxation": {"source": "a guess, made by putting other elements into another crystal's structure, and relaxing or resizing it with learned potentials", "space_group": "P4/nmm", "origin_choice": 2, "cell": {"a": 4.155, "c": 8.017}, "sites": [["Zr", "2c", 0.25, 0.25, 0.221], ["Rh", "2a", 0.75, 0.25, 0], ["Au", "2b", 0.75, 0.25, 0.5], ["Au", "2c", 0.25, 0.25, 0.7593]]}}, "values": {"formation_energy_eV_per_atom": -0.634, "energy_above_hull_meV_per_atom": 2, "cohesive_energy_eV_per_atom": 5.13, "band_gap_eV": 0.0, "states_at_fermi_level_per_eV_per_atom": 0.54, "unenhanced_sommerfeld_coefficient_mJ_per_K2_per_mol_of_atoms": 1.27, "density_g_per_cm3": 14.12, "volume_Å3_per_atom": 17.28, "magnetic_order": "none", "formation_energy_with_spin_orbit_eV_per_atom": -0.649, "band_gap_with_spin_orbit_eV": 0.0, "states_at_fermi_level_with_spin_orbit_per_eV_per_atom": 0.53, "dimensions_of_bonding": 3, "is_polar": false, "nearest_neighbours_Å": {"Zr–Rh": 2.73, "Rh–Au": 2.83, "Au–Au": 2.93}, "neighbours": {"Zr": "4 Rh at 2.73 Å and 8 Au (4 at 2.95 and 4 at 3.04 Å) [cuboctahedron]", "Rh": "4 Zr at 2.73 Å, 4 Au at 2.83 Å and 4 Rh at 2.95 Å [cuboctahedron]", "Au1": "8 Au (4 at 2.93 and 4 at 2.95 Å) and 4 Zr at 3.04 Å [cuboctahedron]", "Au2": "4 Rh at 2.83 Å, 4 Au at 2.93 Å and 4 Zr at 2.95 Å [cuboctahedron]"}, "lowest_mixture_of_other_formulas": [{"formula": "ZrAu3", "space_group": "Pmmn", "share_of_atoms": 0.5, "formation_energy_eV_per_atom": -0.548, "structure_is_from": "the Materials Project"}, {"formula": "ZrRh2Au", "space_group": "P4/mmm", "share_of_atoms": 0.5, "formation_energy_eV_per_atom": -0.722, "structure_is_from": "Alexandria"}], "energy_above_that_mixture_meV_per_atom": 2}, "notes_on_the_results": {"notes": ["The relaxed crystal is itself among the listed phases, one built by analogy with a form of HfRhAu₂.", "No lower state came from starting with parallel or opposed spins."]}, "run_times": {"relaxation_and_ground_state": ["The learned potential PET-MAD, first guess at the structure, which DFT may not use (8 atoms): 15 s on 4 vCPUs (AMD EPYC).", "Our DFT code, r²SCAN single point, 10 runs: from 7 s (8 atoms, 216 k-points, light settings) to 31 s (16 atoms, 144 k-points, spin-polarised, light settings) on 4 vCPUs (AMD EPYC), summing to 2.6 min.", "Our DFT code, r²SCAN single point, 2 runs (16 atoms, 108 k-points, spin-polarised, light settings): 13 to 16 s each on 16 vCPUs (AMD EPYC).", "Our DFT code, r²SCAN relaxation (8 atoms, 294 k-points, 5 steps): 19 s on 4 vCPUs (AMD EPYC).", "Our DFT code, r²SCAN single point with band energies (8 atoms, 384 k-points, bands at 165 k-points): 19 s on 4 vCPUs (AMD EPYC).", "Our DFT code, r²SCAN single point with density of states (8 atoms, 128 k-points, 1,024-point k-mesh for the density of states): 17 s on 4 vCPUs (AMD EPYC).", "Our DFT code, r²SCAN+SOC single point with density of states (8 atoms, 128 k-points, 1,024-point k-mesh for the density of states): 20 s on 16 vCPUs (AMD EPYC).", "Together these used 28 vCPU-minutes."]}}